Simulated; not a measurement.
{"material": "amorphous SiO₂/largely crystalline HfO₂ with an oxide layer of 50% Ca and 50% U", "family": "dipole layers between amorphous silica and largely crystalline hafnia", "design": {"dopant": "U", "codopant": "Ca", "share": 50}, "added_cations_1e14_per_cm2": {"Ca": 3.63, "U": 3.63}, "method": "Learned potentials made this structure. NEP89 quenched the two films, and PET-MAD relaxed them, and then, with every mass set to 25 u, melted the middle of the stack at 5000 K, held it at 3200 K for 4.5 ps, cooled it to 1400 K in 9 ps and then to 100 K, and relaxed it. r²SCAN at 500 eV (PAW, Γ point, dipole correction) then relaxed it for up to 12 steps, towards 0.12 eV/Å. Atoms tagged 0 stayed where the potentials put them, and those tagged 2 moved as one body. The undoped stacks' and crystalline oxides' values were calculated beforehand in the DFT code, with the same PAW files. A threshold shift is the vacuum step of a blank, which is the same stack with a layer of HfO₂, less this stack's.", "check_against_measurements": "This method missed its check: for six elements, differences between mean shifts were 0.32 V off, where 0.25 was allowed and predicting no change gives 0.44. That supports a large change's direction, and not its size. The other quantities are unchecked. No measured shift was compared for Ca. No measured shift was compared for U.", "limits": "There is no silicon channel, gate metal or fixed charge, and the layer was put at the interface by hand. The potentials have no explicit long-range electrostatics. PET-MAD's energies favour large dipoles more than r²SCAN's do, so it probably exaggerates differences between layers. The slab's free faces can set its gap. The melt's height is fixed by an assumed volume for each oxide, which the added thickness mostly repeats.", "note": "This is one small glass. Its step scatters from glass to glass by 0.6 to 1.2 V, depending on the layer, so only the mean of many is a prediction. A state's shares are as the DFT code divides it among the atoms, and another division would give other shares.", "zero_of_the_shifts": "The blank only adds HfO₂ to HfO₂, which should shift nothing, yet its vacuum step lies 0.26 ± 0.05 V from that of the stack with no layer, for an unknown cause. So the zero of these shifts is unsure by about that much, and those from the blank were mostly more negative than the measured ones.", "threshold_shift_of_all_cells_V": {"mean": -0.321, "standard_error": 0.074, "cells": 124, "mean_from_the_stack_with_no_layer": -0.041}, "r2SCAN": {"vacuum_step_hafnia_less_silica_eV": -0.833, "slab_gap_eV": 1.547, "highest_filled_state_shares": {"Si": 0.03, "O": 0.93, "Hf": 0.0, "U": 0.02, "Ca": 0.02}, "lowest_empty_state_shares": {"Si": 0.0, "O": 0.14, "Hf": 0.01, "U": 0.86, "Ca": 0.0}, "threshold_shift_V": -0.951, "largest_force_left_eV_per_angstrom": 0.174, "dopants": {"Ca": {"effective_coordination_number": 4.76, "oxygen_bond_angstrom": 2.339, "share_of_its_oxygens_on_Si": 0.27, "share_of_its_oxygens_on_Hf": 0.68}, "U": {"effective_coordination_number": 4.25, "oxygen_bond_angstrom": 1.99, "share_of_its_oxygens_on_Si": 0.11, "share_of_its_oxygens_on_Hf": 0.56}}, "Si_O_Si_bridges": 44, "oxygens_on_one_Si": 8, "O_O_bonds": 0}, "structure_from_the_learned_potentials": {"cell_angstrom": [10.5, 10.5, 30.0], "elements": "Si Si Si O O Si O Si O O O O O Si O Si O Si O O O Si O O Si O O O O O Si Si Si O Si Si O Si O O O O Si O Si O O O O O Si Si O O O Si Si O O O Si O O Si O O O O O O O O O O Hf O Hf Hf Hf O O Hf O O O O O O Hf Hf O Hf Hf O O Hf Hf O O Hf Hf Hf O O O Hf O Hf O Hf Hf O O O O O Hf O O Hf O O O O O O O O O O Hf O O O O O Hf O O Hf O O O Hf O O U O Ca Ca O O O U O O Ca O U O O U O Ca O O O O", "tags": "011111111000010101011101111100100011001111100111110000000001000010010111211122221121122112212122121221212111221211121122111121211211222121222221111111111111111111111111", "positions_angstrom": [[6.223, 4.49, 6.732], [6.068, 4.34, 9.804], [8.334, 2.569, 10.521], [4.772, 2.112, 15.144], [9.095, 7.697, 13.338], [1.305, 5.762, 10.863], [0.993, 4.996, 9.472], [1.174, 4.881, 16.128], [10.38, 6.025, 11.676], [4.187, 0.811, 6.082], [7.568, 8.087, 6.183], [6.368, 3.982, 8.26], [7.666, 4.291, 5.984], [5.046, 7.686, 12.394], [9.73, 7.758, 7.664], [4.711, 2.092, 13.538], [4.166, 2.169, 8.276], [7.487, 0.792, 12.499], [9.373, 4.705, 7.919], [7.89, 5.476, 14.271], [2.895, 8.733, 18.756], [3.628, 10.418, 11.852], [4.89, 8.663, 6.537], [0.594, 4.042, 17.476], [9.502, 7.443, 11.833], [6.849, 5.698, 10.064], [8.332, 7.525, 10.728], [8.365, 1.534, 9.298], [3.679, 10.112, 8.375], [10.27, 10.38, 7.392], [7.498, 0.164, 9.465], [9.988, 9.17, 8.406], [6.169, 7.696, 6.992], [6.127, 0.39, 8.557], [6.876, 7.288, 10.06], [3.908, 4.75, 11.902], [9.416, 6.224, 5.635], [9.2, 7.764, 6.13], [9.599, 3.539, 10.294], [2.281, 4.793, 11.722], [6.133, 1.496, 13.002], [7.715, 0.989, 16.818], [1.378, 8.732, 10.567], [8.571, 9.499, 9.083], [10.389, 3.931, 8.931], [5.704, 7.903, 10.946], [6.871, 3.228, 10.653], [8.558, 1.979, 12.014], [1.998, 7.22, 10.616], [7.17, 0.026, 11.06], [9.216, 4.729, 6.288], [3.746, 9.859, 6.755], [6.428, 7.874, 8.616], [5.076, 3.48, 6.127], [2.205, 9.547, 6.215], [0.645, 10.102, 6.059], [0.906, 2.618, 6.389], [0.977, 9.071, 9.026], [0.717, 1.18, 5.587], [4.392, 3.571, 12.894], [3.995, 2.358, 6.656], [5.842, 6.102, 6.694], [2.51, 2.918, 6.264], [4.596, 0.791, 9.038], [4.436, 0.688, 10.632], [0.59, 2.769, 8.009], [10.373, 3.712, 5.713], [8.599, 2.545, 14.736], [10.183, 8.895, 5.364], [6.135, 7.603, 13.538], [8.184, 10.349, 13.58], [4.575, 4.463, 10.417], [9.769, 4.646, 22.814], [2.641, 0.834, 18.893], [8.108, 5.145, 18.802], [2.718, 3.501, 18.97], [1.02, 0.511, 23.107], [6.268, 8.419, 24.204], [2.764, 3.172, 24.206], [6.268, 9.893, 22.815], [4.447, 3.25, 20.732], [9.901, 2.057, 20.502], [6.268, 1.92, 22.621], [7.986, 8.632, 20.812], [9.665, 8.786, 18.862], [4.516, 1.876, 24.579], [1.018, 1.881, 24.579], [4.479, 0.722, 20.932], [6.177, 2.123, 20.566], [9.768, 3.174, 24.206], [2.77, 9.896, 22.821], [9.675, 7.555, 20.556], [6.265, 3.171, 24.206], [10.079, 1.047, 18.772], [1.018, 7.129, 24.58], [9.771, 8.423, 24.208], [4.502, 9.994, 19.131], [2.769, 1.923, 22.621], [4.475, 8.502, 20.751], [4.518, 0.509, 23.106], [4.516, 5.757, 23.1], [10.082, 7.614, 17.236], [6.271, 7.169, 22.617], [4.542, 5.929, 20.88], [8.014, 1.876, 24.578], [1.034, 9.984, 19.019], [8.359, 6.427, 17.055], [2.733, 2.069, 20.499], [8.019, 7.126, 24.573], [1.018, 5.762, 23.104], [6.307, 7.572, 20.429], [1.014, 4.323, 24.633], [6.692, 3.812, 19.664], [1.087, 3.262, 20.833], [0.055, 4.344, 15.094], [4.517, 4.317, 24.627], [0.999, 4.707, 19.419], [1.046, 6.042, 21.009], [9.774, 1.925, 22.623], [2.769, 8.421, 24.206], [0.906, 9.239, 17.152], [4.273, 6.248, 12.412], [4.512, 0.064, 17.071], [8.031, 1.189, 20.868], [8.017, 4.318, 24.629], [8.05, 6.08, 20.758], [9.771, 9.896, 22.82], [6.434, 8.204, 16.066], [9.169, 8.587, 15.698], [6.267, 4.643, 22.814], [2.762, 7.429, 20.445], [0.024, 8.673, 11.473], [4.52, 7.124, 24.573], [2.767, 7.172, 22.619], [9.779, 7.175, 22.62], [1.018, 0.731, 20.965], [8.017, 5.758, 23.102], [10.019, 6.252, 18.93], [2.765, 4.645, 22.818], [8.018, 0.507, 23.106], [4.52, 9.566, 24.631], [8.017, 9.568, 24.632], [1.02, 9.571, 24.636], [5.822, 1.527, 16.846], [2.257, 9.924, 11.156], [8.068, 3.732, 17.232], [9.415, 2.517, 16.48], [4.187, 9.061, 12.559], [7.96, 10.25, 18.852], [2.727, 8.386, 16.373], [1.041, 8.57, 20.544], [0.363, 1.394, 15.97], [5.987, 1.097, 18.892], [4.604, 4.69, 19.129], [9.482, 3.809, 19.609], [2.665, 4.408, 15.903], [2.754, 2.419, 16.817], [2.768, 5.98, 18.989], [10.162, 9.725, 14.222], [1.326, 8.829, 14.51], [1.09, 6.507, 16.457], [7.406, 7.041, 15.122], [0.309, 0.536, 13.145], [9.433, 4.012, 13.307], [6.156, 6.128, 18.8], [3.546, 1.056, 12.999], [6.148, 8.894, 18.907], [4.96, 3.338, 17.645]]}, "structure_after_r2SCAN": {"cell_angstrom": [10.5, 10.5, 30.0], "elements": "Si Si Si O O Si O Si O O O O O Si O Si O Si O O O Si O O Si O O O O O Si Si Si O Si Si O Si O O O O Si O Si O O O O O Si Si O O O Si Si O O O Si O O Si O O O O O O O O O O Hf O Hf Hf Hf O O Hf O O O O O O Hf Hf O Hf Hf O O Hf Hf O O Hf Hf Hf O O O Hf O Hf O Hf Hf O O O O O Hf O O Hf O O O O O O O O O O Hf O O O O O Hf O O Hf O O O Hf O O U O Ca Ca O O O U O O Ca O U O O U O Ca O O O O", "tags": "011111111000010101011101111100100011001111100111110000000001000010010111211122221121122112212122121221212111221211121122111121211211222121222221111111111111111111111111", "positions_angstrom": [[6.223, 4.49, 6.732], [6.025, 4.31, 9.791], [8.33, 2.575, 10.495], [4.819, 2.091, 15.092], [8.856, 7.666, 13.134], [1.335, 5.746, 10.861], [1.002, 4.987, 9.469], [1.273, 4.777, 15.892], [10.438, 6.005, 11.714], [4.187, 0.811, 6.082], [7.568, 8.087, 6.183], [6.368, 3.982, 8.26], [7.666, 4.291, 5.984], [5.106, 7.661, 12.434], [9.73, 7.758, 7.664], [4.738, 2.079, 13.489], [4.166, 2.169, 8.276], [7.53, 0.805, 12.477], [9.373, 4.705, 7.919], [7.824, 5.562, 14.388], [3.13, 8.751, 18.671], [3.637, 10.408, 11.82], [4.89, 8.663, 6.537], [0.866, 3.928, 17.301], [9.513, 7.399, 11.731], [6.701, 5.706, 10.1], [8.547, 7.337, 10.431], [8.371, 1.553, 9.26], [3.679, 10.112, 8.375], [10.27, 10.38, 7.392], [7.509, 0.182, 9.446], [9.988, 9.17, 8.406], [6.169, 7.696, 6.992], [6.127, 0.39, 8.557], [6.966, 7.27, 10.038], [3.931, 4.71, 11.835], [9.416, 6.224, 5.635], [9.2, 7.764, 6.13], [9.583, 3.561, 10.281], [2.306, 4.784, 11.722], [6.156, 1.473, 12.971], [7.879, 1.024, 16.749], [1.395, 8.722, 10.557], [8.571, 9.499, 9.083], [10.389, 3.931, 8.931], [6.102, 7.96, 11.191], [6.871, 3.232, 10.639], [8.565, 2.012, 11.99], [2.01, 7.207, 10.585], [7.206, 0.058, 11.036], [9.216, 4.729, 6.288], [3.746, 9.859, 6.755], [6.428, 7.874, 8.616], [5.076, 3.48, 6.127], [2.205, 9.547, 6.215], [0.645, 10.102, 6.059], [0.906, 2.618, 6.389], [0.977, 9.071, 9.026], [0.717, 1.18, 5.587], [4.438, 3.554, 12.843], [3.995, 2.358, 6.656], [5.842, 6.102, 6.694], [2.51, 2.918, 6.264], [4.596, 0.791, 9.038], [4.44, 0.711, 10.626], [0.59, 2.769, 8.009], [10.373, 3.712, 5.713], [8.486, 2.608, 14.669], [10.183, 8.895, 5.364], [5.775, 7.553, 13.872], [8.268, 10.362, 13.525], [4.509, 4.331, 10.338], [9.991, 4.658, 22.679], [2.868, 0.855, 18.768], [8.332, 5.184, 18.638], [2.977, 3.53, 18.852], [1.242, 0.523, 22.972], [6.491, 8.432, 24.069], [2.987, 3.185, 24.071], [6.491, 9.905, 22.68], [4.672, 3.289, 20.622], [10.117, 2.07, 20.351], [6.49, 1.933, 22.486], [8.22, 8.637, 20.674], [9.925, 8.796, 18.734], [4.739, 1.888, 24.444], [1.241, 1.893, 24.444], [4.705, 0.753, 20.811], [6.396, 2.127, 20.432], [9.99, 3.187, 24.071], [2.992, 9.908, 22.686], [9.92, 7.55, 20.411], [6.488, 3.184, 24.071], [10.311, 1.048, 18.637], [1.241, 7.141, 24.445], [9.994, 8.436, 24.073], [4.713, 9.984, 19.063], [2.991, 1.936, 22.486], [4.704, 8.531, 20.664], [4.74, 0.521, 22.971], [4.738, 5.77, 22.964], [10.371, 7.635, 17.069], [6.494, 7.182, 22.482], [4.77, 5.964, 20.75], [8.236, 1.889, 24.442], [1.259, 9.976, 18.907], [8.521, 6.586, 16.998], [2.949, 2.082, 20.373], [8.242, 7.138, 24.438], [1.24, 5.775, 22.968], [6.536, 7.577, 20.315], [1.237, 4.335, 24.498], [6.882, 3.825, 19.514], [1.303, 3.272, 20.661], [0.061, 4.197, 14.969], [4.739, 4.33, 24.492], [1.209, 4.714, 19.25], [1.266, 6.041, 20.856], [9.997, 1.938, 22.488], [2.991, 8.434, 24.071], [1.215, 9.21, 17.038], [4.372, 6.226, 12.186], [4.678, 0.028, 16.934], [8.243, 1.211, 20.708], [8.239, 4.331, 24.494], [8.27, 6.096, 20.596], [9.993, 9.908, 22.684], [6.918, 8.685, 15.93], [9.555, 8.567, 15.462], [6.49, 4.655, 22.679], [2.988, 7.437, 20.319], [0.056, 8.647, 11.496], [4.742, 7.136, 24.438], [2.989, 7.185, 22.484], [10.001, 7.187, 22.485], [1.242, 0.748, 20.83], [8.239, 5.77, 22.967], [10.274, 6.248, 18.762], [2.987, 4.658, 22.683], [8.24, 0.52, 22.971], [4.743, 9.578, 24.496], [8.239, 9.58, 24.497], [1.243, 9.584, 24.501], [5.971, 1.527, 16.731], [2.265, 9.932, 11.116], [8.244, 3.798, 17.103], [9.481, 2.492, 16.319], [4.212, 9.023, 12.423], [8.181, 10.217, 18.723], [3.143, 8.891, 16.078], [1.271, 8.578, 20.445], [0.212, 1.176, 15.639], [6.156, 1.102, 18.755], [4.828, 4.702, 19.027], [9.694, 3.824, 19.454], [2.721, 4.296, 15.503], [2.964, 2.524, 16.715], [3.002, 5.986, 18.85], [10.346, 9.891, 14.055], [1.611, 9.166, 14.301], [1.139, 6.373, 16.202], [7.563, 7.265, 15.061], [0.339, 0.664, 12.877], [9.249, 4.122, 13.264], [6.347, 6.129, 18.666], [3.573, 1.021, 12.995], [6.352, 8.889, 18.791], [5.156, 3.353, 17.489]]}, "run_times": ["melt and quench of 2 cells with the learned potential PET-MAD, 64 runs (168 atoms): 3,967 to 7,503 s each on 4 vCPUs (AMD EPYC).", "r²SCAN relaxation, 128 runs (168 atoms): 435 to 2,648 s each on 16 vCPUs (AMD EPYC, Intel Xeon).", "HSE06 single point, 4 runs (168 atoms): 721 to 2,052 s each on 16 vCPUs (AMD EPYC, Intel Xeon)."]}